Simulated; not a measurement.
{"formula": "Nb2O5", "space_group": "I4/mmm", "property": "a calculation that gave no result", "of": {"calculation": "a search for hops in a learned potential", "settings": {"ion": "O", "by": "interstitial"}}, "method": {"name": "a search for hops in a learned potential, for the crystal as relaxed in r²SCAN", "program": "UPET 0.3.1, and the DFT code"}, "notes": ["The remaining notes are on the crystal's structure and ground state.", "A real form can lie above another if it is made at high pressure or temperature. DFT can also misrank two forms, as r²SCAN puts rutile above anatase, and hcp Co above bcc.", "The gap in r²SCAN is typically 20 to 30% too narrow, by our tests."], "caution": "The crystal's structure or ground state is in some doubt; see the notes after the results.", "structure": {"cell": {"a": 20.457, "c": 3.802}, "sites": [["Nb", "8i", 0.1313, 0, 0], ["Nb", "8i", 0.4003, 0, 0], ["Nb", "16l", 0.1351, 0.2662, 0], ["O", "8h", 0.0698, 0.0698, 0], ["O", "8h", 0.2061, 0.2061, 0], ["O", "8j", 0.0665, 0.5, 0], ["O", "8j", 0.3554, 0.5, 0], ["O", "16l", 0.0693, 0.2099, 0], ["O", "16l", 0.0687, 0.3475, 0], ["O", "16l", 0.2104, 0.3513, 0]], "relaxed_in": "r²SCAN", "starting_structure": "a calculated one from the Materials Project"}, "ground_state": {"method": "r²SCAN", "program": "dft", "energy_above_hull_meV_per_atom": 16, "magnetic_order": "none"}, "notes_on_the_results": {"notes": ["No barrier is given for interstitial O, since the search in the learned potential failed to reach the saddle of a hop that may decide the barrier, and a second search, in PET-OMat, gave no sound path either. So DFT had no sound path to calculate. The search ran in the learned potential PET-MAD, in a supercell of 112 atoms that repeats every 7.6 Å, with the crystal's lattice held. The interstitial and its saddles were then relaxed again in a cell of 224 atoms (15.2 Å), whose energies are given. The potential has no notion of charge. In PET-MAD the perfect supercell is slightly unstable: relaxed from small random shifts, its atoms end up to 0.13 Å from their sites, and its energy falls by 0.5 meV per atom, or 0.06 eV in all. The hops are those of the distorted supercell, with one of each kind standing for the rest. The interstitial can rest in several forms. Form A is at (0.21, 0.50, 0.00), with 1 Nb at 1.72 Å (1 atom of Nb has moved 1.2 Å). Form B, which is 0.91 eV higher, is at (0.04, 0.12, 0.50), with 2 Nb at 2.11 to 2.14 Å and 1 O at 1.46 Å. Form C, which is 0.94 eV higher, is a pair of O atoms 1.48 Å apart that share one O1 site. Form D, which is 0.96 eV higher, is at (0.04, 0.04, 0.11), with 2 Nb at 2.10 Å and 1 O at 1.47 Å. Form E, which is 1.17 eV higher, is at (0.26, 0.44, 0.23), with 1 Nb at 1.89 Å and 1 O at 1.46 Å. Form F is 1.17 eV higher, G is 1.17 eV higher, H is 1.25 eV higher and I is 1.25 eV higher. Energies are counted from the interstitial's lowest form. The interstitial's lowest hops are one from form C to form D, in which 2 atoms move together, by 0.80 and 0.79 Å, with its saddle at 1.01 eV (0.54 in the smaller cell); one from form E to form E, in which 2 atoms move together, by 1.19 and 1.19 Å, at 1.20 eV (0.77 in the smaller cell); one from form B to form B, in which 2 atoms move together, by 0.98 and 0.98 Å, at 1.22 eV (0.97 in the smaller cell); one from form D to form E, in which 2 atoms move, but not in step, by 2.71 and 2.49 Å, at 1.85 eV in the smaller cell; another from form D to form E, in which 2 atoms move, but not in step, by 2.71 and 2.49 Å, at 1.85 eV in the smaller cell. A saddle that is given only for the smaller cell couldn't be followed into the larger. Of 120 candidate hops, 7 were followed to a saddle. As the potential relaxes them, without DFT, the hops that it followed to a saddle cross the crystal along c at 1.85 eV, which is at best an upper limit. That figure doesn't count as a value. Halfway along, and roughly relaxed by the potential in the smaller cell, one hop whose saddle wasn't reached lies at 0.79 eV. The search broke down there, so that is no result. Its band had its highest image at 11.75 eV when given up, which is no result either. The search was then repeated with PET-OMat as the potential. As the potential relaxes them, without DFT, the hops that it followed to a saddle cross the crystal along c at 0.37 eV, which is at best an upper limit. That figure doesn't count as a value. Halfway along, and roughly relaxed by the potential in the smaller cell, one hop whose saddle wasn't reached lies at 0.39 eV. The search broke down there, so that is no result. Every barrier, place, length and energy here, but the perfect crystal's, comes from structures that the learned potential relaxed and DFT didn't. Fixed settings of the search for hops, unless a run says otherwise: BFGS relaxes the defect's forms to 0.015 eV/Å or for 150 steps, whichever comes first. Each hop is first relaxed halfway along, in up to 5 of the roomiest ways past the atoms in between. Only hops that may bear on a barrier, and a few more, get a band, by one of those ways. Another way gets one only if its middle lies below that band's top, so a lower way can be missed. A band starts with 5 to 9 images between its ends, and has springs of 1 eV/Å² and the improved tangent. FIRE moves it to 0.3 eV/Å or for 25 steps, and then, with its top image climbing and looser limits for the others, to 0.04 eV/Å or for 80 steps. A band that passes a resting place is split there. A top image that hasn't settled is then moved on its own, by BFGS. A hop is given up if its ends relax to other places, if over 0.12 eV/Å is left on its top image, or if an atom jumps over 2.2 Å between images. In a larger cell BFGS relaxes each form and saddle to 0.01 eV/Å or for 110 steps, with a saddle kept from moving along its band. Any band still running 120 minutes into the search is stopped, and so is any relaxation at 180 minutes. Within one search, any second potential only recalculates the energies, with no atom moved, and its figures aren't given here.", "The remaining notes are on the crystal's structure and ground state.", "The crystal lies 16 meV per atom above another structure of this formula, a measured one (COD 1528678) in space group C2/c."]}, "run_times": {"this_calculation": ["The learned potential PET-MAD, relaxations and nudged elastic bands for an interstitial's hops, then single points of the smaller cell in PET-OMat (113 atoms, at least 7 paths, minima and saddles relaxed again with 225 atoms): 2.1 h on 16 vCPUs (AMD EPYC).", "The learned potential PET-OMat, relaxations and nudged elastic bands for an interstitial's hops, then single points of the smaller cell in PET-MAD (113 atoms, at least 15 paths, minima and saddles relaxed again with 225 atoms): 2.1 h on 16 vCPUs (AMD EPYC).", "Together these used 68 vCPU-hours."]}}